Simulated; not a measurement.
{"formula": "K2BaAcF8", "space_group": "I-4m2", "property": "plasma frequency and Fermi velocity", "method": {"name": "r²SCAN", "program": "The DFT code and BoltzTraP2 26.3.1", "known_error": "In our tests on 28 metals, its plasma frequencies missed the measured ones by 13% in the median and were mostly too high, most of all in the magnets Fe and FeSn, at 1.7 and 2.6 times the measured."}, "notes": ["BoltzTraP2 interpolated the bands from 288 irreducible k-points. The sums over the Fermi surface are at 300 K, without spin–orbit coupling. The plasma frequency is Drude's, unscreened. All electrons are taken to have one mean free path λ, which isn't calculated. Correlations that make electrons heavier are left out.", "These are the figures of the magnetic order that is given, and can change much with that order.", "The remaining notes are on the crystal's structure and ground state.", "r²SCAN can give a metal moments that are too large, or that the real one lacks, and can choose the wrong order."], "caution": "The crystal's structure or ground state is in some doubt; see the notes after the results.", "values": {"plasma_frequency_eV": 0.53, "rms_fermi_velocity_1e5_m_per_s": 0.35, "resistivity_times_mean_free_path_1e-16_ohm_m2": 67.6, "lowest_plasma_frequency_eV": 0.41, "highest_plasma_frequency_eV": 0.58, "resistivity_times_mean_free_path_along_best_axis_1e-16_ohm_m2": 57.5, "resistivity_times_mean_free_path_along_worst_axis_1e-16_ohm_m2": 105, "spin_polarisation_of_current_percent": -100}, "structure": {"cell": {"a": 6.129, "c": 12.176}, "sites": [["K", "2a", 0, 0, 0], ["K", "2c", 0, 0.5, 0.25], ["Ba", "2b", 0, 0, 0.5], ["Ac", "2d", 0, 0.5, 0.75], ["F", "16j", 0.2291, 0.2612, 0.63]], "relaxed_in": "r²SCAN", "starting_structure": "a calculated one from the Alexandria database"}, "ground_state": {"method": "r²SCAN", "program": "dft", "energy_above_hull_meV_per_atom": 78, "magnetic_order": "ferromagnetic", "kind_of_order_is_decided_in_this_method": false}, "notes_on_the_results": {"notes": ["The plasma frequency is 0.58 eV in the ab plane and 0.41 along c, with a root mean square of 0.53.", "The resistivity times λ is 57.5 × 10⁻¹⁶ Ω m² in the ab plane and 105 along c, with a harmonic mean of 67.6.", "The mean plasma frequency is 0.01 eV for the majority spin and 0.53 eV for the minority spin, which add in squares. In these sums the two spins have 0.00 and 1.63 states per eV and atom. With one relaxation time, the current's spin polarisation is 100%, in favour of the minority spin.", "The remaining notes are on the crystal's structure and ground state.", "The magnetic order is undecided, since a rougher run with opposed spins, which are slight within the atomic spheres, ended near or below parallel spins and wasn't followed up.", "The ground state's Fermi level lies less than 0.1 eV below a gap of about 7.6 eV, with 1 hole between them for every 12 atoms. The crystal's carriers and moments are those of holes in its anions' p bands. A functional without exact exchange spreads such holes too far, and so can a hybrid on the same symmetric structure. A real crystal would probably trap them, on single anions or in bonds between two, and not be a magnetic metal.", "Spin–orbit coupling takes the ground state's density of states at the Fermi level from 1.30 to 0.56 per eV per atom. So large a change may come from a sharp peak, and is then unreliable."]}, "run_times": {"this_property": ["r²SCAN single point with band energies, 5 runs (12 atoms, 392 k-points, spin-polarised): from 71 s (bands at 100 k-points) to 84 s (bands at 320 k-points) on 16 vCPUs (Intel Xeon), summing to 6.6 min.", "BoltzTraP2, band interpolation and Boltzmann transport, 3 runs (12 atoms, 22 bands): from 7 s (46 irreducible k-points) to 7 s (288 irreducible k-points) on 4 vCPUs (AMD EPYC), summing to 21 s.", "Together these used 1.8 vCPU-hours."]}}